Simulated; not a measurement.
{"formula": "La2FeAlO6", "space_group": "R-3", "property": "Bader charges", "method": {"name": "r²SCAN+U (U = 2.5 eV on Fe), with Bader's analysis of the density", "program": "our DFT code", "known_error": "In our tests on over 100 crystals, our DFT code's and VASP's mean charges of an element differed by 0.01 e in the median, and by about 0.3 e at most, in perchlorates, where our DFT code's match a calculation with all the electrons."}, "notes": ["A Bader charge is not an oxidation state: in a salt it's usually smaller, and in an alloy it also counts how the atoms share the space.", "Our own script averages the atoms' charges, and gives any maximum of the density on a bond between two like atoms of a non-metal or metalloid to those atoms.", "The remaining notes are on the crystal's structure and ground state.", "In our tests on oxides, the gap in r²SCAN with a U missed measured ones by 0.5 eV on average, and was about as often too wide as too narrow.", "r²SCAN+U can choose the wrong magnetic order, or give one to a crystal that really has none."], "values": {"mean_charges_e": {"La": 2.15, "Fe": 1.91, "Al": 2.59, "O": -1.47}, "mean_basin_volumes_Å3": {"La": 17.1, "Fe": 7.1, "Al": 3.1, "O": 11.9}}, "structure": {"cell": {"a": 5.491, "c": 13.294}, "sites": [["La", "6c", 0, 0, 0.2504], ["Fe", "3a", 0, 0, 0], ["Al", "3b", 0, 0, 0.5], ["O", "18f", 0.01, 0.4496, 0.2481]], "relaxed_in": "r²SCAN+U (U = 2.5 eV on Fe)", "starting_structure": "a calculated one, made by putting other elements into a structure from the Materials Project or the Crystallography Open Database and relaxing it with the learned potential PET-OMat"}, "ground_state": {"method": "r²SCAN+U", "program": "our DFT code", "energy_above_hull_meV_per_atom": 21, "magnetic_order": "antiferromagnetic"}, "run_times": {"this_property": ["Our DFT code, r²SCAN+U single point with Bader charges (20 atoms, 200 k-points, spin-polarised): 68 s on 16 vCPUs (AMD EPYC)."]}}